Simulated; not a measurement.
{"formula": "Pt0.857Ir0.143S2", "space_group": "P-3m1", "property": "random alloy", "of": {"alloy": "Pt1-xIrxS2", "x": 0.143}, "method": {"name": "r²SCAN+rVV10 on a special quasirandom cell of 63 atoms, at 0 K and without the entropy of mixing", "program": "The DFT code, and icet 4.0 for the arrangement", "known_error": "We have no test on such alloys, and in our tests on eight alloys of two metals, the mixing energy missed the measured or fitted one by 17 meV per atom on average, and by 48 in Cu–Au."}, "notes": ["In our tests two codes' mixing energies differed by up to 1.3 meV per atom, which here would be 0.03 eV in the interaction parameter.", "The cell holds only 3 Ir atoms, so it is a rough stand-in for a random alloy.", "The distances are means over each shared site's 6 nearest atoms.", "The formation energy is relative to fcc Ir, fcc Pt and orthorhombic S₈."], "caution": "Some of these results are doubtful; see the notes after them.", "structure": {"cell": {"a": 3.565, "c": 4.862}, "sites": [[{"Pt": 0.857, "Ir": 0.143}, "1a", 0, 0, 0], ["S", "2d", "1/3", "2/3", 0.2488]], "relaxed_in": "r²SCAN+rVV10", "starting_structure": "one between the relaxed PtS2 and IrS2, both begun in the structure of PtS2, which is a measured one from the Crystallography Open Database"}, "values": {"mixing_energy_meV_per_atom": -1.8, "interaction_parameter_eV_per_shared_site": -0.044, "formation_energy_eV_per_atom": -0.437, "net_spin_moment_μB_per_atom": 0.0, "density_g_per_cm3": 8.03, "volume_Å3_per_atom": 17.84, "volume_above_vegards_law_percent": -3.4, "mean_nearest_neighbour_distances_Å": {"Pt–S": 2.39, "Ir–S": 2.37}}, "ground_state": {"method": "r²SCAN+rVV10", "program": "dft", "energy_above_hull_meV_per_atom": 19}, "notes_on_the_results": {"notes": ["The cell has no gap in r²SCAN+rVV10, so HSE06 wasn't run.", "By a learned potential, PtS2 would distort in this structure and gain 15 meV per atom. Its energy and volume leave that out, while the alloy's cell was free to distort, so the mixing energy may be too low, and the departure from Vegard's law may be the distortion's.", "Among measured and predicted phases the hull is of PtS2 (P-3m1) and IrS2 (Pnma), and lies 21 meV per atom below the end members in this structure, from which the mixing energy is taken.", "The mixing energy takes the end members on the cell's own k-points, and would be −1.8 meV per atom with them on their usual meshes. In our tests on small cells of metals, the k-points left errors of up to 4 meV per atom in the mixing energy.", "Neither end member was found to have moments, and the cell was started with parallel spins on Ir. Another cell, which was started without spin, gave a mixing energy of −1.8 meV per atom, at x = 0.143. No other start was tried, so a lower state may exist.", "The cell ended with next to no moment.", "The structure is the supercell's average, in PtS2's symmetry, and the atoms lie up to 0.04 Å from its sites. A learned potential took the relaxation's first steps, and DFT finished it."]}, "run_times": {"this_property": ["r²SCAN+rVV10 single point, 3 runs (3 atoms): from 4 s (240 k-points) to 6 s (240 k-points, spin-polarised) on 4 vCPUs (AMD EPYC), summing to 15 s.", "r²SCAN+rVV10 relaxation, 3 runs (3 atoms): from 4 s (240 k-points, 7 steps) to 11 s (864 k-points, 6 steps) on 4 vCPUs (AMD EPYC), summing to 21 s.", "r²SCAN+rVV10 single point with band energies, 3 runs (3 atoms, 450 k-points): from 3 s (bands at 31 k-points) to 6 s (bands at 232 k-points) on 4 vCPUs (AMD EPYC), summing to 14 s.", "r²SCAN+rVV10+SOC single point with band energies (3 atoms, 240 k-points, bands at 12 k-points): 5 s on 4 vCPUs (AMD EPYC).", "The learned potential PET-MAD, first guess at the structure, which DFT may not use (3 atoms): 15 s on 4 vCPUs (AMD EPYC).", "r²SCAN+rVV10 single point, 7 runs: from 5 s (3 atoms, 800 k-points, light settings) to 10 s (6 atoms, 400 k-points, spin-polarised, light settings) on 4 vCPUs (AMD EPYC), summing to 46 s.", "r²SCAN+rVV10 single point, 6 runs: from 5 s (6 atoms, 400 k-points, spin-polarised, light settings) to 4.4 min (63 atoms, 144 k-points) on 16 vCPUs (AMD EPYC), summing to 9.2 min.", "r²SCAN+rVV10 relaxation (3 atoms, 864 k-points, 7 steps): 10 s on 4 vCPUs (AMD EPYC).", "r²SCAN+rVV10 relaxation, 4 runs: from 9 s (3 atoms, 4,500 k-points, 5 steps) to 8.3 min (63 atoms, 48 k-points, spin-polarised, 7 steps) on 16 vCPUs (AMD EPYC), summing to 20 min.", "r²SCAN+rVV10 single point with band energies (3 atoms, 972 k-points, bands at 439 k-points): 9 s on 4 vCPUs (AMD EPYC).", "The learned potential PET-OMat, relaxations of the shaken end members, with the choice of their supercell (63 atoms): 3.2 min on 4 vCPUs (AMD EPYC).", "icet and the learned potential PET-OMat, search for a special quasirandom structure, and its relaxation to start DFT from (63 atoms): 66 s on 4 vCPUs (AMD EPYC).", "Together these used 8.2 vCPU-hours.", "Of these, the runs added for a random alloy's supercell (methods run: r²SCAN+rVV10, a learned potential) used 8.2 vCPU-hours.", "A calculation may also rest on runs that weren't added for it.", "Its runs, timed or not, include those on its pure end members."]}}